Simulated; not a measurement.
{"formula": "K4BeP2", "space_group": "R-3m", "property": "dielectric response", "method": {"name": "r²SCAN perturbation theory for the field, and r²SCAN+rVV10 finite displacements for the vibrations, at 0 K", "program": "dft", "known_error": "In our tests against measurements, in r²SCAN, electronic permittivities of main-group and closed-shell compounds were typically 4% too high (65 crystals), and static ones under 20 were 4% off (85, mostly measured at room temperature)."}, "notes": ["The indices and the reflectance, at normal incidence, hold well below the gap and above the vibrations, and the polarisability is by Clausius and Mossotti's relation. A single permittivity is a mean over directions, and the single index and the reflectance follow from the mean electronic permittivity. The principal indices are listed lowest first, and the birefringence is their spread.", "Tensors have x along a and y in the plane of a and b, and a Born tensor is that of the atom at its site's listed position, with a row for each direction of the field. An element's sites are numbered in the structure's order.", "The listed frequencies are harmonic, at Γ and transverse, with each degenerate set given once. Stability away from Γ wasn't calculated.", "The remaining notes are on the crystal's structure and ground state.", "The gap in r²SCAN+rVV10 is typically 20 to 30% too narrow, by our tests."], "values": {"static_permittivity": 7.59, "electronic_permittivity": 3.98, "ionic_permittivity": 3.61, "refractive_index": 1.99, "principal_refractive_indices": [1.926, 1.926, 2.125], "birefringence": 0.199, "reflectance_below_the_gap": 0.11, "electronic_polarisability_Å3_per_formula_unit": 26.3, "static_permittivity_tensor": [[6.41, 0, 0], [0, 6.41, 0], [0, 0, 9.94]], "electronic_permittivity_tensor": [[3.71, 0, 0], [0, 3.71, 0], [0, 0, 4.51]], "born_charges_e": [{"site": "K1", "mean": 1.03, "tensor": [[0.91, 0, 0], [0, 0.91, 0], [0, 0, 1.28]]}, {"site": "K2", "mean": 0.94, "tensor": [[1.05, 0, 0], [0, 1.05, 0], [0, 0, 0.71]]}, {"site": "Be", "mean": 0.28, "tensor": [[-0.58, 0, 0], [0, -0.58, 0], [0, 0, 1.99]]}, {"site": "P", "mean": -2.11, "tensor": [[-1.67, 0, 0], [0, -1.67, 0], [0, 0, -2.99]]}], "infrared_active_frequencies_cm-1": [84, 107, 147, 162, 347, 878], "permittivity_that_each_adds": [0.87, 0.13, 0.87, 1.65, 0.02, 0.08], "other_optical_frequencies_cm-1": [55, 78, 123, 123, 162, 374], "highest_polar_longitudinal_frequency_cm-1": 900}, "structure": {"cell": {"a": 5.529, "c": 25.056}, "sites": [["K", "6c", 0, 0, 0.2085], ["K", "6c", 0, 0, 0.3761], ["Be", "3a", 0, 0, 0], ["P", "6c", 0, 0, 0.0791]], "relaxed_in": "r²SCAN+rVV10", "starting_structure": "a measured one from the Crystallography Open Database"}, "ground_state": {"method": "r²SCAN+rVV10", "program": "dft", "energy_above_hull_meV_per_atom": 0, "magnetic_order": "none"}, "notes_on_the_results": {"notes": ["Of the 3.61 that the ions add to the mean permittivity, 1.65 comes from the vibration at 162 cm⁻¹ (kinetic energy 65% P and 33% K), 0.87 from that at 84 cm⁻¹ (71% K and 25% P) and 0.87 from that at 147 cm⁻¹ (60% K and 35% P). The polar vibrations' mean frequency, weighted by what each adds and taken over inverse squares, is 123 cm⁻¹.", "The lowest optical vibration's kinetic energy is 58% K and 42% P, and the highest one's 87% Be and 13% P.", "The structure's symmetry forbids piezoelectricity."]}, "run_times": {"this_property": ["r²SCAN+rVV10 finite-difference Γ-point phonons with their ground state (7 atoms, 108 k-points): 17 s on 16 vCPUs (AMD EPYC).", "r²SCAN DFPT permittivity and Born charges with their ground state (7 atoms, 108 k-points, further k-points of its own for the field's response): 9 s on 16 vCPUs (AMD EPYC).", "Together these used 6.9 vCPU-minutes."]}}